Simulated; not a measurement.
{"title": "Diffusion of Mo through HfB₂, by Hf vacancies", "series": ["Guests in HfB₂, on the Hf site", "Mo in conducting borides, oxides and phosphides, on a metal's site"], "method": "Plane-wave PAW DFT in our DFT code, in a neutral periodic cell of the ideal crystal, of fixed size, at 0 K, with no zero-point energy or spin–orbit coupling. The learned potential PET-OMat-S 1.0 proposed starting structures, and gives none of the values. r²SCAN relaxed them with quicker settings: a 2×2×2 k-mesh, a smearing of 0.2 eV, coarser grids, larger cores for a host's late metals, and plane waves that fade out around 390 eV. r²SCAN's energies are single points at those structures, on a 5×5×5 mesh (interpolated from a coarser one) with that cutoff at 450 eV and a search for lower electronic and magnetic states, and are extrapolated from a smearing of 0.1 eV to none. PBEsol, RPBE and optB86b-vdW gave single points on the coarse mesh, with spin only where r²SCAN has moments and with those structures stretched to each one's own lattice, and take r²SCAN's correction for the mesh. ", "search": "The potential found 12 forms and tried 63 paths between them. r²SCAN then made 14 relaxations, screened the saddles that could matter by single points, and made 4 climbing-image elastic bands, from bent starts. No saddle's vibrations were calculated. The search allows one vacancy, within 5.7 Å of the guest, and at most one host atom on a wrong site, so it leaves out clusters of vacancies. This is diffusion through the perfect lattice, while in a real film grain boundaries are often much faster.", "definitions": "The migration barrier is the highest saddle of the lowest path found on which the guest can travel without end, over the defect's lowest form. The pair has to travel as a whole, so the vacancy must also get round the guest, or leave it and come back. A binding energy is positive where the two attract. The activation energies are the highest saddle over the lone guest on its site, with and without the cost of making the vacancy, and hold at low temperature while few guests are paired. But where a vacancy costs less than the binding energy, most guests on these sites are paired in equilibrium, so the one with equilibrium vacancies counts from the pair, and equals the migration barrier. Clusters aren't allowed for. A guest that prefers another sort of site has to pay that difference too. A removed host atom goes to a reservoir at either of two limits. Each is where the host meets that pure element (hexagonal close-packed Hf; α-rhombohedral B) or, if that comes first, where the other element's vacancies cost nothing. Each method has its own limits, which are named as in r²SCAN. These are outer bounds, which ignore antisites, the host's other compounds and any that the guest would form. A relaxation volume is by how much the defect would swell the crystal at a fixed shape (which the bulk modulus also assumes), and directions are on the conventional cell's three axes.", "known_errors": "Against measurements, the main method's activation energies with equilibrium vacancies, taken at a pure element's chemical potential or midway between the two and not at these records' narrower limits, were 51% off on average (2.25 eV, and at worst 101% too high, for Mo in MoSi₂) for 10 cases in TiC, ZrC, NbC, NiAl, MoSi₂, TiSi₂, CoSi₂ and TiN, and 9 were too high. That misses our mark for the values. The other functionals erred alike. The cell's size and the search's limits explain a part. The rest, which wasn't tested, is probably that real samples are off stoichiometry, and diffuse by clusters of defects or along boundaries. So diffusion in a real film may be many decades faster. The barrier wasn't checked apart from the other terms. In tests, a final mesh 1.6 times as dense moved 9 barriers by 0.01 eV on average (0.4% of their size, and 0.03 eV at most), and 21 vacancies' formation energies by 0.03 eV on average (1.4% of their size, and 0.13 eV at most). Cells of twice the size moved 14 barriers by 0.09 eV on average (3.0% of their size, and 0.39 eV at most), and 12 vacancies' formation energies by 0.07 eV on average (2.3% of their size, and 0.29 eV at most). VASP in our DFT code's place moved 7 barriers by 0.01 eV on average (0.3% of their size, and 0.02 eV at most), and 4 vacancies' formation energies by 0.01 eV on average (0.3% of their size, and 0.02 eV at most). The search can miss a lower path or form. Of 53 routes that a test searched again, twice as hard and with other potentials, 4 ended with a saddle or a resting form over 0.1 eV lower, and 2 with one that much higher, by up to 23% of the barrier. Binding energies are less sure in proportion. The denser mesh moved 7 of them by 0.03 eV on average (9% of their size, and 0.06 eV at most), and the larger cells moved 10 by 0.04 eV (10%, and 0.14 eV at most).", "doubts": ["Some of these results are doubtful; see the notes after them."], "host": {"name": "HfB₂", "structure": "AlB₂ type", "space_group": "P6/mmm (191)", "r²SCAN lattice constants, Å": [3.137, 3.137, 3.479], "r²SCAN bulk modulus, GPa": 258, "supercell": "192 sites, at least 12.55 Å from their images", "formation energy, eV per atom": {"r²SCAN": -1.07, "PBEsol": -1.08, "RPBE": -0.98, "optB86b-vdW": -1.04}, "r²SCAN mean Bader charges, e": {"Hf": 1.69, "B": -0.85}, "r²SCAN chemical potentials, in eV from the pure elements'": {"Hf-rich": {"Hf": 0.0, "B": -1.6}, "B-rich": {"Hf": -3.21, "B": 0.0}}}, "values": {"migration barrier, eV": {"r²SCAN": 6.61, "PBEsol": 6.92, "RPBE": 6.39, "optB86b-vdW": 6.62}, "vacancy's formation energy, eV": {"against pure Hf": {"r²SCAN": 4.62, "PBEsol": 5.1, "RPBE": 4.33, "optB86b-vdW": 4.76}, "Hf-rich": {"r²SCAN": 4.62, "PBEsol": 5.1, "RPBE": 4.33, "optB86b-vdW": 4.76}, "B-rich": {"r²SCAN": 1.41, "PBEsol": 1.86, "RPBE": 1.39, "optB86b-vdW": 1.63}}, "activation energy with equilibrium vacancies, eV": {"Hf-rich": {"r²SCAN": 10.66, "PBEsol": 11.44, "RPBE": 10.17, "optB86b-vdW": 10.81}, "B-rich": {"r²SCAN": 7.45, "PBEsol": 8.2, "RPBE": 7.23, "optB86b-vdW": 7.69}}, "binding energy of the lowest pair, eV": {"r²SCAN": 0.57, "PBEsol": 0.58, "RPBE": 0.55, "optB86b-vdW": 0.57}, "activation energy at a fixed concentration of vacancies, eV": {"r²SCAN": 6.04, "PBEsol": 6.34, "RPBE": 5.84, "optB86b-vdW": 6.06}, "r²SCAN binding energy of a pair 5.43 Å apart, partly with the quicker settings, eV": 0.18, "the path's highest hop that moves the guest": {"in which": "the guest moves 3.09 Å", "its top over the lowest pair, eV": {"r²SCAN": 6.61, "PBEsol": 6.92, "RPBE": 6.39, "optB86b-vdW": 6.62}}, "directions": "That barrier is for travel within the (0 0 1) plane or any equivalent. No way in all three dimensions was established. A vacancy that goes further than 5.7 Å from the guest wasn't tried, and might open more directions at that barrier.", "agreement": "r²SCAN, PBEsol, RPBE and optB86b-vdW put the migration barrier from 6.39 to 6.92 eV, a spread of 8% of r²SCAN's value."}, "rates": {"about": "Each is log₁₀ of a rate in s⁻¹, as ν exp(−E/kT) with that functional's energy. ν is 5.8 THz, the frequency in a sine-shaped well of the limiting hop's r²SCAN height, length and mass. That leaves out the entropy and the number of equivalent hops, which can add two or more decades, and an error of 0.1 eV is 0.75 decades at 400 °C.", "one pair's passages over the highest saddle": {"100 °C": {"r²SCAN": -76.5, "PBEsol": -80.7, "RPBE": -73.6, "optB86b-vdW": -76.7}, "400 °C": {"r²SCAN": -36.7, "PBEsol": -39.0, "RPBE": -35.1, "optB86b-vdW": -36.8}, "800 °C": {"r²SCAN": -18.3, "PBEsol": -19.7, "RPBE": -17.3, "optB86b-vdW": -18.3}}}, "the lowest form, in r²SCAN": {"form": "The guest is on a site of Hf, 0.02 Å from its centre. Empty site: Hf (3.5 Å from the guest).", "guest's nearest atoms' distances, Å": {"B": [2.49, 2.49, 2.49, 2.49, 2.49, 2.49, 2.5, 2.5, 2.5, 2.5, 2.5, 2.5], "Hf": [3.12, 3.12, 3.12, 3.12, 3.12, 3.12]}, "guest's Bader charge, e": 0.92, "guest's Bader volume, Å³": 13.3, "guest's moment, μB": 0.0, "relaxation volume, Å³": -7.6, "atoms around the guest (x y z from it, Å)": "B 0.00 -1.80 1.72; B 1.56 -0.90 1.72; B -1.56 0.90 1.72; B 0.00 1.80 1.72; B -1.56 -0.90 1.72; B 1.56 0.90 1.72; B -1.53 -0.88 -1.77; B 0.00 -1.76 -1.77; B 1.53 -0.88 -1.77; B -1.53 0.88 -1.77; B 1.53 0.88 -1.77; B 0.00 1.76 -1.77; Hf -1.56 -2.70 -0.02; Hf -3.12 0.00 -0.02; Hf 3.12 0.00 -0.02; Hf 1.56 2.70 -0.02; Hf 1.56 -2.70 -0.02; Hf -1.56 2.70 -0.02; Hf 0.00 0.00 3.47"}, "the highest saddle, in r²SCAN": {"on a hop in which": "the guest moves 3.09 Å", "guest's nearest atoms' distances, Å": {"B": [2.15, 2.16, 2.16, 2.16], "Hf": [2.73, 2.75]}, "guest's Bader charge, e": 0.82, "guest's Bader volume, Å³": 15.5, "guest's moment, μB": 1.29, "relaxation volume, Å³": 1.9, "guest's moment in the other methods, μB": {"PBEsol": 0.11, "RPBE": 0.88, "optB86b-vdW": 0.13}, "atoms around the guest (x y z from it, Å)": "B 0.80 -0.46 -1.95; B 0.80 -0.46 1.95; B -0.83 0.48 -1.94; B -0.83 0.48 1.94; Hf 2.37 -1.37 0.00; Hf -2.38 1.38 0.00; B 2.30 0.47 -1.73; B 2.30 0.47 1.73; B 0.74 -2.23 -1.74; B 0.74 -2.23 1.74; B -2.32 -0.46 1.74; B -2.32 -0.46 -1.74; B -0.77 2.24 1.74; B -0.77 2.24 -1.74"}, "path": {"about": "Energies here are r²SCAN's with the quicker settings, over form A, which is the lowest with the final ones. These hops can be repeated without end, and each round advances the guest by 1.57 Å along [0 1 0] on average.", "forms": {"A": {"energy, eV": 0.0, "form": "The guest is on a site of Hf, 0.02 Å from its centre. Empty site: Hf (3.5 Å from the guest)."}, "B": {"energy, eV": 0.01, "form": "The guest is on a site of Hf, 0.03 Å from its centre. Empty site: Hf (3.1 Å from the guest)."}}, "hops": [{"from": "B", "to": "B", "in which": "the guest moves 3.09 Å", "top, eV": 6.44}, {"from": "B", "to": "B", "in which": "an atom of Hf moves 3.05 Å", "top, eV": 6.23}]}, "notes_on_the_results": {"doubts": ["The search stopped with hops still untried that might give a lower path."]}, "run_times": ["r²SCAN relaxation of the perfect supercell, in our DFT code (192 atoms): 156 s on 16 vCPUs (AMD EPYC).", "r²SCAN single points at the full cutoff, on the fine mesh with a search for lower electronic states, and on the coarse mesh, in our DFT code, 6 runs (191 to 192 atoms): 703 to 1,682 s each on 32 vCPUs (AMD EPYC, AMD EPYC 9755, Intel Xeon).", "single points in PBEsol, RPBE, optB86b-vdW, in our DFT code, 3 runs (191 to 192 atoms): 279 to 314 s each on 8 vCPUs (AMD EPYC).", "relaxations of a reference crystal or molecule in each functional, in our DFT code, 8 runs (1 to 36 atoms): 5 to 37 s each on 8 vCPUs (AMD EPYC).", "a search for forms and paths with the learned potential PET-OMat-S 1.0, which only proposes structures (191 atoms): 1,625 s on 8 vCPUs (AMD EPYC).", "a stretch of the search for the lowest path, which is many r²SCAN relaxations and elastic bands, in our DFT code, 6 runs (191 atoms): 7 to 18,565 s each on 16 vCPUs (AMD EPYC, AMD EPYC 9755, Intel Xeon).", "single points in PBEsol, RPBE, optB86b-vdW, in our DFT code (191 atoms): 2,304 s on 16 vCPUs (Intel Xeon 6975P-C).", "single points in HSE06, in our DFT code (191 atoms): 193 s on one H100.", "a search for single sites' forms with the learned potential PET-OMat-S 1.0, which only proposes structures, 2 runs (191 to 192 atoms): 79 to 1,089 s each on 4 vCPUs (AMD EPYC, Intel Xeon).", "r²SCAN relaxations of one site, in our DFT code, 2 runs (191 to 192 atoms): 166 to 539 s each on 8 vCPUs (AMD EPYC)."]}